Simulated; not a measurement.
{"formula": "GaAl3O6", "space_group": "P-1", "property": "point defect", "of": {"defect": "Mg on Ga's site"}, "method": {"name": "HSE06 supercell at one k-point, with the atoms relaxed from where r²SCAN left them after a search in PBEsol, and corrected for its size, with r²SCAN's changes of energy in a larger supercell of 240 atoms", "program": "VASP 6.6.1, with our DFT code for the band gap and the permittivities, and pydefect 0.10.1 for the correction", "known_error": "Only two deep acceptors' levels were checked, which were 0.06 and 0.13 eV deeper than measured; it binds localised holes less deeply than our study in r²SCAN, by up to 2 eV in the widest gaps; those tests had no larger supercell and no relaxation in the hybrid."}, "notes": ["Charges from +1 to −1 were calculated, in a supercell of 120 atoms whose images lie 10.2 Å apart. There, at one mean-value k-point, away from Γ, VASP relaxed 19 defect structures with PBEsol, and then, with r²SCAN, the best at each charge that the defect held. A relaxation stops, often at its first step in the second functional, once it is predicted to gain under 4 meV more in the first or 8 meV in the second, and that gain is counted. One that runs out of steps may have up to 50 meV left. The size correction (after Kumagai and Oba) uses a static permittivity of 8.2 to 9.6 by axis.", "Only the nearest neighbours are listed, so longer bonds may be left out.", "The remaining notes are on the crystal's structure and ground state.", "The gap in r²SCAN is typically 20 to 30% too narrow, by our tests."], "caution": "Some of these results are doubtful; see the notes after them.", "values": {"host_band_gap_eV": 5.8, "stable_charges": [0, -1], "further_charges_may_be_stable": true, "transition_levels": [{"charges": "0/-1", "above_valence_band_eV": 0.88, "below_conduction_band_eV": 4.92}], "capture_of_a_carrier": {"charge_before": 0, "captures": "electron", "zero_phonon_line_eV": 4.92, "relaxation_energy_eV": 1.44, "mean_phonon_energy_meV": 72, "huang_rhys_factor": 19.9, "classical_barrier_to_nonradiative_capture_eV": 2.1, "emission_peak_if_radiative_eV": 3.48, "emission_width_at_300_K_eV": 0.81}}, "structure": {"cell": {"a": 5.67, "b": 5.864, "c": 6.13, "alpha": 76.17, "beta": 76.28, "gamma": 89.99}, "sites": [["Ga", "2i", 0.2041, 0.2051, 0.181], ["Al", "2i", 0.2035, 0.7043, 0.1822], ["Al", "2i", 0.3173, 0.0799, 0.6822], ["Al", "2i", 0.3179, 0.579, 0.6813], ["O", "2i", 0.1093, 0.3299, 0.6803], ["O", "2i", 0.1165, 0.8329, 0.6678], ["O", "2i", 0.2577, 0.5078, 0.003], ["O", "2i", 0.2586, 0.9907, 0.0034], ["O", "2i", 0.433, 0.6613, 0.3453], ["O", "2i", 0.4389, 0.1643, 0.3518]], "relaxed_in": "r²SCAN", "starting_structure": "an ordered model of a disordered alloy, made by putting other elements into a structure from the Materials Project or the Crystallography Open Database and relaxing it with the learned potential PET-OMat"}, "ground_state": {"method": "r²SCAN", "program": "our DFT code", "energy_above_hull_meV_per_atom": 12, "magnetic_order": "none"}, "notes_on_the_results": {"notes": ["VASP then relaxed the perfect cell and four of the defect's structures in HSE06, on the same lattice. The perfect cell's atoms moved by up to 0.01 Å, which gained 0.03 eV, and the defect's structures were given the same moves beforehand. The valence-band top is the perfect cell's highest level, moved by r²SCAN's step from its k-point to the true top. The gap of 5.80 eV is HSE06's by our DFT code on r²SCAN's structure, plus the 0.04 eV by which relaxing widened it at the cell's k-point.", "With r²SCAN, VASP also relaxed the states that are stable or nearly so in a larger supercell, of 240 atoms whose images lie 14.1 Å apart, and corrected them likewise. That changed their energies by +0.02 eV at 0 and −0.01 eV at −1. HSE06 wasn't run in that cell, and its energies at those charges are given the same changes.", "As the Fermi level rises through the gap, the defect's charge goes from 0 to −1. (0/−1) lies 0.88 eV above the valence-band top and 4.92 eV below the conduction-band bottom. No positive state was found to be stable in the gap (but no starting structure put a second hole into the first one's distortion).", "Counting from the valence-band top, the study from r²SCAN's energies, in HSE06's gap of 5.76 eV on r²SCAN's structure, has (0/−1) at 1.69 eV. That study's energy at a charge of 0 isn't plain r²SCAN's, whose self-interaction tends to spread a carrier. The trapped hole's energy is taken from its orbital, as calculated in the same structure without that carrier.", "At a charge of −1, it has 4 O at 1.89 to 1.93 Å, where Ga had 4 O at 1.81 to 1.86 Å. At a charge of 0, with one unpaired electron and 79% of the atoms' spin on one O, it has 4 O at 1.87 to 2.00 Å, where Ga had 4 O at 1.81 to 1.86 Å.", "At a charge of +1 it can rearrange, but the best such structure that was found misses being stable by 0.27 eV where it comes nearest: it has 4 O at 1.85 to 2.04 Å, where Ga had 4 O at 1.81 to 1.86 Å, and lies 0.9 Å off the site, and one O atom has moved 1.1 Å off its site.", "The defect's own relaxation in HSE06 gained 0.02 eV at +1, 0.02 eV at 0 and 0.01 eV at −1. With self-interaction taken out, the study in r²SCAN traps a hole 1.69 eV from the valence-band top, at a charge of 0. Methods can differ by half an eV or more on such a carrier, even on one structure.", "At a charge of 0 the defect can capture an electron from the conduction-band bottom, which frees 4.92 eV. The atoms then move, by 1.7 amu^½ Å in mass-weighted distance, and give 1.44 eV to phonons, so the emission peaks at 3.48 eV. Of that relaxation, 0.39 eV is the correction for the cell's size, mostly for the ions' polarisation beyond it. The motion and its forces are only those within the cell. By the forces that set off that motion, the phonons' mean energy is 72 meV, and so the Huang–Rhys factor is 20. That makes the band 0.76 eV wide at half its height in the cold, and 0.81 eV at 300 K. The two states' parabolas cross 2.1 eV up, which is the classical barrier to capture without light. Any error in HSE06's gap passes into these energies. Stiff modes rule the phonons' mean energy, so the Huang–Rhys factor is a lower bound. In our one test, HSE06 put the emission of C in GaN 0.6 eV too low.", "HSE06 often makes so wide a gap too narrow, by a few tenths of an eV or, in the widest, by over 2 eV, so levels may lie further from one edge or both than is given, and one just inside the true gap may be missed."]}, "run_times": {"this_property": ["Our DFT code, r²SCAN single point (20 atoms, 48 k-points): 9 s on 4 vCPUs (Intel Xeon 6975P-C).", "Our DFT code, HSE06 single point with band energies (20 atoms, 36 k-points, bands at 6 k-points): 82 s on 16 vCPUs (AMD EPYC).", "Our DFT code, r²SCAN single point with band energies (20 atoms, 100 k-points, bands at 4 k-points): 10 s on 4 vCPUs (AMD EPYC 9R45).", "Our DFT code, r²SCAN DFPT Γ-point phonons, permittivity and Born charges with their ground state (20 atoms, 48 k-points, further k-points of its own for the field's response): 4 s on one H100 GPU.", "pydefect, finite-size charge corrections, 31 runs: 2 to 4 s each on 4 vCPUs, summing to 73 s.", "Its runs, timed or not, include those on the perfect crystal, and the semilocal search for the defect's structures."]}}